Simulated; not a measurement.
{"formula": "Dy8CoGa3", "space_group": "P6_3mc", "property": "electric field gradients and quadrupole couplings", "method": {"name": "r²SCAN", "program": "our DFT code", "known_error": "In our tests on 74 crystals, none a known magnet or with a U, 83 quadrupole couplings lay typically 10% from the measured ones, but small ones can be far off, and in four salts with nearly degenerate d orbitals Fe's Mössbauer splittings were mostly 1.6 to 3 times too large."}, "notes": ["The gradients are for atoms at rest. Vzz is the tensor's principal value of largest size. A coupling is the size of eQVzz/h, for the isotope's tabulated quadrupole moment Q (Stone, IAEA, INDC(NDS)-0833, 2021). A site's number counts its element's sites in the structure's order.", "Any hyperfine field from the 4f moments of Dy is left out.", "The remaining notes are on the crystal's structure and ground state.", "Dy is calculated as trivalent, with its 4f electrons held in the core, so their moment and levels are left out. Its PAW file is pslibrary's, regenerated with an added f projector that was set by agreement with VASP.", "r²SCAN can choose the wrong magnetic order, or give one to a crystal that really has none."], "caution": "Some of these results are doubtful; see the notes after them.", "values": {"sites": {"Dy1": {"Vzz_1e21_V_per_m2": null}, "Dy2": {"Vzz_1e21_V_per_m2": null}, "Dy3": {"Vzz_1e21_V_per_m2": null}, "Dy4": {"Vzz_1e21_V_per_m2": null}, "Co": {"Vzz_1e21_V_per_m2": 1.85, "asymmetry": 0.0, "isotope": "59Co", "quadrupole_coupling_size_MHz": 18.7, "highest_NQR_line_MHz": 4.02}, "Ga": {"Vzz_1e21_V_per_m2": 3.44, "asymmetry": 0.69, "Vzz_axis": "towards a neighbouring Dy", "isotope": "69Ga", "quadrupole_coupling_size_MHz": 14.2, "highest_NQR_line_MHz": 7.66}}}, "structure": {"cell": {"a": 9.947, "c": 6.905}, "sites": [["Dy", "2a", 0, 0, 0], ["Dy", "2b", "1/3", "2/3", 0.0984], ["Dy", "6c", 0.1725, 0.8275, 0.7796], ["Dy", "6c", 0.4631, 0.5369, 0.4794], ["Co", "2b", "1/3", "2/3", 0.7128], ["Ga", "6c", 0.1638, 0.8362, 0.2286]], "relaxed_in": "r²SCAN", "starting_structure": "a calculated one from the Materials Project"}, "ground_state": {"method": "r²SCAN", "program": "our DFT code", "energy_above_hull_meV_per_atom": 0, "magnetic_order_without_4f_moments": "antiferromagnetic"}, "notes_on_the_results": {"notes": ["In 10²¹ V/m², Vzz comes out as −10.8 (asymmetry 0.00) at Dy1, +1.06 (asymmetry 0.00) at Dy2, +7.93 (asymmetry 1.00) at Dy3 and −9.0 (asymmetry 0.66) at Dy4. That isn't given as a value, since the 4f electrons are frozen as a round shell, which leaves out their own gradient.", "By Löwdin's projections, Ga's p orbital along the axis of Vzz holds 0.86 electrons, and the two across it 0.92 each on average. These counts move charge from anions to cations, so they compare only between sites with like neighbours, and to about 0.03 electron. In our tests an imbalance of under 0.2 electron followed the gradient poorly.", "The gradients are those of the magnetic state, whose order, uneven filling of the orbitals or slight distortion can give a site a gradient or an asymmetry that the structure's symmetry forbids. Where it makes a site's atoms differ, the largest is given. Vzz runs from +1.01 to +1.06 at Dy2. An NQR line leaves out the hyperfine field of that order, which would split it.", "Where the asymmetry is near 1, Vzz's sign and axis say little.", "The remaining notes are on the crystal's structure and ground state.", "Calculated moments can open a gap as narrow as this crystal's in one that is really a metal, as r²SCAN's do in TaSe₂, though a real gap may also be wider."]}, "run_times": {"this_property": ["Our DFT code, r²SCAN single point with electric field gradients (48 atoms, 48 k-points, spin-polarised): 3.4 min on 16 vCPUs (AMD EPYC).", "Our DFT code, r²SCAN single point (48 atoms, 48 k-points, spin-polarised): 4.0 min on 16 vCPUs (AMD EPYC).", "Together these used 2.0 vCPU-hours."]}}